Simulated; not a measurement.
{"material": "amorphous As₄₃Se₅₇", "family": "infrared chalcogenide glasses", "design": {"base": "Se", "second": "As", "second_percent": 43, "third": null, "third_percent": 0, "fourth": null, "fourth_percent": 0}, "nominal_atomic_percent": {"As": 43.0, "Se": 57.0}, "method": "One cell of this glass, which learned potentials quenched from the melt and DFT then relaxed. One cell's values scatter about the glass's. The melts were cooled under a load, which was chosen to bring six trial glasses near their measured densities. So fast a quench leaves more disorder than a real glass has, and the composition may really crystallise or unmix. VASP then calculated the cells in r²SCAN+rVV10 at one k-point, without spin. A cell counts as relaxed if no force is over 0.15 eV/Å. A learned potential proposes how the ions follow a strain or a field, and directions in which it slides are pinned. That can leave one cell's modulus a fifth too high. The moduli are Voigt's averages, an upper bound. Neighbours are counted within 0.4 Å of the sum of their covalent radii but not across four-membered rings, and their means are over the atoms. The mean bond length averages each kind of bond's median. The formation energy is from the elements' crystals and molecules, whose runs had their own cutoff and k-meshes, with no correction. The electrons' responses are plain r²SCAN's. The spectrum is of independent electrons on a finer mesh, with the empty bands raised by HSE06's shift. Tauc's line is fitted where α is 100,000 to 400,000 per cm. The index is at 1550 nm, from that spectrum alone. The index leaves out the defects' absorption, below the Tauc gap or under 0.25 eV in r²SCAN. A nearly gapless cell's index can be a fifth from the others'.", "check_against_measurements": {"summary": "Against measurements on chalcogenide films and glasses, this method's mean error, and its root-mean-square error in a change, were: density 3% low and 4% (32 cases, and 1 with no value); Young's modulus 14% low and 20% (32 cases); index 7% high and 11% (18 cases); dielectric constant κ 4% high and 24% (8 cases, and 2 with no value); Tauc gap 22% low and 29% (27 cases). Over amorphous materials of all sorts, they were 1% high and 2% for 50 bond lengths, and 1% high and 13% for 53 coordination numbers. Between like materials the Tauc gap did no better than predicting no change. There were too few cases to judge dielectric constant κ. No formation energy or thermal conductivity was compared.", "properties": {"density": {"bar": "met", "least_change_taken_as_resolved": "10%"}, "Young's modulus": {"bar": "missed, with an error in a change of 20%, against a bar of 13% and 44% for predicting no change", "least_change_taken_as_resolved": "22%"}, "refractive index": {"bar": "missed, with an error in a change of 11%, against a bar of 3.5% and 22% for predicting no change", "least_change_taken_as_resolved": "13%"}, "mean bond length": {"bar": "missed, with an error in a change of 2.7% among films, against a bar of 2% and 22% for predicting no change", "least_change_taken_as_resolved": "4%"}, "mean coordination number": {"bar": "missed, with an error in a change of 13% (15% among films), against a bar of 10% and 69% for predicting no change", "least_change_taken_as_resolved": "17%"}}, "failed": {"Tauc gap, between like materials": "an error in a change of 29%, against a bar of 9% and 24% for predicting no change"}}, "atoms_in_the_cell": {"As": 42, "Se": 56}, "density_g_per_cm3": 4.494, "youngs_modulus_gpa": 17.759, "mean_coordination": 2.408, "mean_bond_length_angstrom": 2.432, "formation_energy_ev_per_atom": -0.018, "refractive_index": 2.939, "tauc_gap_ev": 1.552, "bulk_modulus_gpa": 14.067, "shear_modulus_gpa": 6.886, "hse06_gap_between_levels_at_gamma_ev": 0.358, "failures": ["It gave no response to a field. Its gap in r²SCAN is under 0.25 eV, which is too narrow for a finite field."], "structure_from_the_learned_potential": {"cubic_cell_side_angstrom": 14.166, "positions_angstrom": {"As": [[12.3, 8.113, 12.54], [7.145, 11.666, 10.498], [13.175, 12.361, 2.931], [2.32, 4.369, 13.117], [11.909, 8.778, 6.574], [4.284, 4.312, 3.767], [13.366, 11.088, 8.871], [0.235, 7.114, 1.425], [12.853, 2.352, 2.7], [4.189, 6.698, 7.851], [5.814, 8.38, 10.015], [6.098, 4.833, 9.567], [0.816, 8.437, 4.662], [9.722, 13.207, 11.706], [4.638, 3.958, 6.203], [0.504, 4.723, 4.196], [8.997, 13.219, 5.814], [12.968, 8.14, 3.204], [1.33, 11.47, 6.284], [3.679, 12.046, 6.759], [8.22, 2.018, 10.561], [6.146, 3.134, 0.834], [13.379, 13.532, 11.233], [9.629, 2.197, 1.31], [7.074, 6.687, 1.795], [0.503, 4.795, 10.205], [11.357, 6.756, 9.206], [7.875, 9.649, 9.299], [8.942, 4.295, 11.245], [4.148, 13.643, 0.66], [2.298, 1.098, 6.558], [10.16, 2.591, 5.973], [4.233, 10.224, 8.418], [6.382, 11.29, 1.781], [11.23, 13.946, 2.973], [11.722, 2.347, 9.578], [6.459, 9.139, 4.704], [10.344, 8.024, 1.221], [2.715, 0.871, 11.669], [0.433, 13.749, 5.786], [2.992, 10.09, 11.965], [11.163, 13.494, 0.512]], "Se": [[11.385, 3.797, 7.687], [8.833, 9.008, 4.078], [12.547, 11.245, 11.194], [0.659, 9.136, 0.214], [1.461, 12.986, 11.901], [13.372, 2.784, 5.022], [11.476, 1.615, 13.989], [6.794, 10.617, 7.416], [13.433, 13.527, 8.815], [13.476, 12.841, 0.583], [1.734, 10.585, 4.081], [5.405, 9.608, 12.012], [11.295, 3.984, 11.313], [11.6, 6.368, 14.09], [3.082, 2.244, 3.359], [10.98, 0.335, 6.368], [14.131, 2.423, 9.765], [5.931, 2.76, 10.808], [0.362, 3.95, 1.902], [10.887, 3.776, 2.606], [3.999, 0.715, 4.895], [6.368, 13.748, 1.595], [2.823, 4.369, 10.725], [9.499, 12.41, 3.561], [4.97, 4.957, 0.077], [2.095, 7.162, 3.071], [8.616, 6.706, 3.737], [4.722, 13.964, 12.494], [11.394, 10.956, 7.51], [0.788, 13.887, 3.427], [8.197, 8.116, 0.183], [6.211, 6.414, 11.369], [6.035, 11.437, 4.18], [10.465, 8.214, 10.906], [12.629, 6.09, 4.385], [8.391, 3.959, 0.213], [1.892, 2.034, 13.623], [6.524, 3.665, 3.262], [14.1, 5.094, 12.485], [4.133, 11.224, 0.893], [7.904, 2.291, 6.853], [3.268, 13.87, 8.244], [2.603, 5.101, 6.907], [8.953, 12.951, 9.447], [3.588, 8.721, 6.667], [8.159, 0.715, 12.552], [2.216, 9.334, 9.869], [8.419, 4.797, 8.882], [13.358, 7.876, 8.277], [5.917, 6.024, 6.293], [8.447, 11.341, 12.526], [7.674, 0.877, 4.967], [10.014, 7.481, 7.313], [2.584, 8.153, 13.377], [11.362, 9.77, 14.046], [5.472, 8.307, 2.572]]}}, "structure_relaxed_by_dft": {"cubic_cell_side_angstrom": 14.09, "positions_angstrom": {"As": [[12.31, 8.084, 12.488], [6.996, 11.628, 10.584], [13.101, 12.247, 2.725], [2.303, 4.332, 13.146], [11.916, 8.714, 6.468], [4.087, 4.291, 3.877], [13.472, 11.012, 8.797], [0.123, 7.022, 1.37], [12.632, 2.377, 2.597], [4.209, 6.774, 7.817], [5.694, 8.297, 10.187], [6.2, 4.906, 9.552], [0.659, 8.348, 4.668], [9.72, 12.994, 11.789], [4.534, 3.839, 6.282], [0.431, 4.662, 4.249], [8.9, 13.199, 5.898], [12.755, 7.96, 3.198], [1.444, 11.411, 6.145], [3.806, 12.138, 6.439], [8.138, 1.812, 10.407], [5.796, 3.069, 0.93], [13.505, 13.473, 11.118], [9.27, 2.308, 1.452], [6.864, 6.757, 1.663], [0.91, 5.029, 10.015], [11.26, 6.823, 9.201], [7.735, 9.577, 9.481], [9.095, 4.087, 11.047], [4.338, 13.791, 0.708], [2.37, 1.102, 6.218], [10.171, 2.567, 5.916], [4.324, 10.35, 8.085], [6.423, 11.271, 1.782], [11.195, 13.845, 3.1], [12.049, 2.388, 9.282], [6.44, 9.078, 4.64], [10.234, 7.905, 1.169], [2.748, 0.909, 11.622], [0.483, 13.631, 5.52], [2.687, 9.479, 11.852], [10.781, 13.438, 0.668]], "Se": [[11.41, 3.918, 7.566], [8.794, 8.878, 3.968], [12.539, 11.258, 11.099], [0.673, 9.233, 0.541], [1.637, 12.873, 11.883], [13.235, 2.559, 4.895], [11.009, 1.632, 13.97], [6.695, 10.576, 7.526], [13.628, 13.458, 8.697], [13.086, 12.809, 0.359], [1.664, 10.426, 3.962], [5.197, 9.631, 12.087], [11.419, 3.71, 11.245], [11.477, 6.278, 13.908], [2.976, 2.257, 3.154], [10.869, 0.326, 6.593], [0.326, 2.625, 9.434], [5.983, 2.834, 10.833], [0.208, 4.039, 1.904], [10.675, 3.904, 2.547], [3.99, 0.598, 4.496], [6.574, 13.746, 1.602], [3.092, 4.349, 10.874], [9.541, 12.233, 3.741], [4.436, 4.943, 0.275], [1.894, 6.912, 3.163], [8.369, 6.594, 3.584], [4.843, 0.009, 12.419], [11.632, 11.001, 7.272], [0.877, 13.703, 3.149], [8.092, 8.142, 0.104], [6.522, 6.403, 11.406], [6.088, 11.424, 4.197], [10.493, 8.379, 10.879], [12.458, 5.961, 4.499], [7.979, 3.939, 0.209], [1.857, 2.0, 13.595], [6.332, 3.713, 3.226], [13.89, 5.107, 12.099], [4.175, 11.378, 0.909], [7.863, 2.45, 6.731], [3.326, 13.897, 7.993], [2.589, 5.095, 7.094], [8.959, 12.779, 9.526], [3.571, 8.691, 6.496], [8.115, 0.706, 12.476], [2.239, 8.064, 10.103], [8.52, 4.764, 8.788], [13.286, 7.88, 8.264], [5.876, 5.865, 6.211], [8.296, 11.257, 12.618], [7.694, 0.956, 4.897], [9.947, 7.566, 7.298], [2.725, 8.239, 13.973], [11.337, 9.694, 14.07], [5.356, 8.452, 2.53]]}}, "run_times": ["melt and quench on a learned NEP in LAMMPS, and an anneal on PET-MAD-S 1.6, 6 runs (98 to 102 atoms): 964 to 1,169 s each on 4 vCPUs (AMD EPYC).", "r²SCAN+rVV10 relaxation in VASP, 6 runs (98 to 102 atoms): 335 to 1,030 s each on 16 vCPUs (AMD EPYC).", "r²SCAN response to a field in VASP, 3 runs (98 to 102 atoms): 1,243 to 3,345 s each on 16 vCPUs (AMD EPYC, Intel Xeon).", "r²SCAN+rVV10 elastic constants in VASP, 6 runs (98 to 102 atoms): 790 to 1,430 s each on 16 vCPUs (AMD EPYC).", "HSE06 levels in VASP, 4 runs (98 to 102 atoms): 122 to 321 s each on 16 vCPUs (AMD EPYC, Intel Xeon).", "r²SCAN optical spectrum in VASP, 4 runs (98 to 102 atoms): 360 to 776 s each on 16 vCPUs (AMD EPYC, Intel Xeon).", "r²SCAN+rVV10 force constants in VASP, 2 runs (102 atoms): 478 to 684 s each on 16 vCPUs (AMD EPYC).", "r²SCAN response to a field in VASP, with no result: 205 s on 16 vCPUs (AMD EPYC)."]}